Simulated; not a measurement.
{"formula": "Zr3FeZn2", "space_group": "P4/mmm", "property": "altermagnetism and spin splitting", "method": {"name": "r²SCAN", "program": "dft", "known_error": "Its classing of a given order agreed with a second analysis for all 137 antiferromagnets in our tests, so it is as sure as the calculated order and structure."}, "notes": ["The remaining notes are on the crystal's structure and ground state.", "r²SCAN puts the magnetic metals Cr, Fe and Co too low in energy beside many of their compounds, so one that has been made can seem unstable, most of all where that element is among its competing phases.", "r²SCAN can give a metal moments that are too large, or that the real one lacks, and can choose the wrong order."], "structure": {"cell": {"a": 3.287, "c": 9.882}, "sites": [["Zr", "1a", 0, 0, 0], ["Zr", "2g", 0, 0, 0.3447], ["Fe", "1d", 0.5, 0.5, 0.5], ["Zn", "2h", 0.5, 0.5, 0.1715]], "relaxed_in": "r²SCAN", "starting_structure": "a calculated one from the Alexandria database"}, "values": {"is_altermagnet": false, "largest_spin_moment_within_a_sphere_μB": 1.77}, "ground_state": {"method": "r²SCAN", "program": "dft", "energy_above_hull_meV_per_atom": 32, "magnetic_order": "antiferromagnetic"}, "notes_on_the_results": {"notes": ["In the calculated order, spins are parallel out to 9.86 Å, and opposed in all of the Fe–Fe pairs at 9.88 Å and in none at 10.40 Å. The real crystal's pattern can be another.", "It isn't an altermagnet, since a translation takes one spin's atoms to the other's, which makes the two spins' bands the same at every k-point. None of the orders that were searched is one."]}}